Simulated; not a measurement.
{"formula": "CoPd3", "space_group": "Imm2", "property": "magnetocrystalline anisotropy and orbital moments", "method": {"name": "r²SCAN with spin–orbit coupling, in the projected form, by second variation, summed by tetrahedra", "program": "dft", "known_error": "On 20 ferromagnetic metals in our tests, given their measured structures and orders, it had the measured easy direction for 16 and the anisotropy constant within a factor of two for 10, but another order can reverse its sign. r²SCAN has no unique form for spins that can tilt. On 60 random magnets with small cells, in the DFT code but with smearing, older PAW data and coarser k-meshes, the spin–orbit part in its multicollinear form, which we trust less, differed from the projected form's by a median of 21%, and had the other sign for 6. In the projected form, second variation came within 10% of self-consistent runs for 56 of the 58 of those that had both."}, "notes": ["These values belong to the calculated collinear order, which may well not be the real one, and another order would have others.", "The anisotropy field is 2K/M, the magnetic hardness is √(K/μ₀M²), and the bound on the energy product is for a coercivity as large as that field.", "The anisotropy is for 0 K, and includes the dipolar energy. We haven't tested the orbital moments against measurements.", "An element's sites are numbered as they come in the structure.", "The remaining notes are on the crystal's structure and ground state.", "r²SCAN puts the magnetic metals Cr, Fe and Co too low in energy beside many of their compounds, so one that has been made can seem unstable, most of all where that element is among its competing phases.", "r²SCAN can give a metal moments that are too large, or that the real one lacks, and can choose the wrong order."], "caution": "The crystal's structure or ground state is in some doubt; see the notes after the results.", "values": {"anisotropy_constant_MJ_per_m3": 0.48, "anisotropy_energy_meV_per_magnetic_atom": 0.17, "easy_axis": "c", "hard_axis": "a", "direction_is_clear_of_the_k_point_error": true, "anisotropy_field_T": 1.9, "magnetic_hardness_parameter": 1.23, "bound_on_the_energy_product_kJ_per_m3": 79, "spin_magnetisation_T": 0.63, "orbital_moments_μB": {"spins along c": {"Co": 0.089, "Pd1": 0.03, "Pd2": 0.03}, "spins along b": {"Co": 0.097, "Pd1": 0.027, "Pd2": 0.029}}}, "measured": ["Measured on Co0.25Pd0.75 (alloy, Fm-3m): magnetic anisotropy constant 0.07 MJ/m³ (perpendicular film anisotropy Ku = MsHk/2, 50 nm sputtered film on MgO seed, nominal composition, approximate).", "Measured on CoPd3 (phase not stated): saturation moment per atom 0.84 μB.", "Measured on CoPd3 (alloy, Fm-3m): saturation moment per atom 0.85 μB (magnetic induction)."], "structure": {"cell": {"a": 2.739, "b": 8.855, "c": 4.718}, "sites": [["Co", "2a", 0, 0, 0], ["Pd", "2b", 0, 0.5, 0.0223], ["Pd", "4d", 0, 0.2615, 0.6596]], "relaxed_in": "r²SCAN", "starting_structure": "a calculated one from the Alexandria database"}, "ground_state": {"method": "r²SCAN", "program": "dft", "energy_above_hull_meV_per_atom": 55, "magnetic_order": "ferromagnetic", "kind_of_order_is_decided_in_this_method": false}, "notes_on_the_results": {"notes": ["Spin–orbit coupling is added to the collinear state by second variation. In r²SCAN the spin moments within atomic spheres are Co 2.34, Pd1 0.28, Pd2 0.28 μB.", "The easiest direction is c. Spins along b cost 0.170 meV per magnetic atom more, and along a, the hardest, 0.286. The barrier between the first two is K = 0.48 MJ/m³, to within about 0.05 from the k-points and how they are summed. The order has less symmetry than the crystal, and these directions are for one of its domains.", "In meV per magnetic atom, the energy along b less that along c is made of +0.177 from spin–orbit coupling in second variation with smearing, −0.008 from removing the smearing and +0.001 from the dipolar fields between the atoms (without a sample's shape). Half the change in each element's spin–orbit energy is Co −0.090, Pd +0.268. That splits what two elements cause together equally between them, and would add up to the first part if second order were exact.", "Orbital moments are means over a site's atoms, projected on orthogonalised (Löwdin) atomic orbitals, in second variation, and positive where parallel to the atom's spin.", "The dipolar part is summed over the spin density of the run without spin–orbit coupling. It leaves out each atom's field on itself, taking an atom to be all the points that lie nearest to it.", "In its projected form, r²SCAN sees the spin density only along the direction that is being tested, so a tilt of the spins away from that direction has no exchange field.", "The finest k-mesh has 10,800 points. The directions' energies are summed on it by tetrahedra, which have no smearing but converge more slowly with the k-mesh. The density, the spin and orbital moments and the elements' shares have a Gaussian smearing of 0.1 eV. The PAW data and the cutoff, of 561 eV, are the defaults of the DFT code.", "The remaining notes are on the crystal's structure and ground state.", "Another structure of this formula, one from Alexandria in space group P4/mmm, lies 50 meV per atom below the crystal.", "The magnetic order is undecided, since the lowest states are too close to rank with confidence."]}, "run_times": {"this_property": ["r²SCAN single point (8 atoms, 400 k-points, spin-polarised): 3.2 min on 8 vCPUs (Intel Xeon).", "NumPy and SciPy, dipolar sum over the spin density: 4 s on 8 vCPUs (Intel Xeon).", "r²SCAN single point with force-theorem magnetic anisotropy, continued from the converged state, 2 runs (8 atoms, 400 k-points, spin-polarised): 16 min (3,200-point k-mesh for the non-self-consistent bands) and 34 min (10,800-point k-mesh for the non-self-consistent bands) on 8 vCPUs (Intel Xeon).", "Together these used 7.0 vCPU-hours."]}}